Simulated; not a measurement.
{"formula": "ZrMo3", "space_group": "P4/mmm", "property": "orbital make-up of the electronic states", "method": {"name": "r²SCAN, with Löwdin's projections of the states", "program": "our DFT code", "known_error": "In our tests on 61 crystals, our DFT code and VASP agreed within 0.05 eV on a centre and 1 point on a share nine times in ten, but another choice of orbitals often changes a share by 10 to 60% of itself, and typically moves a centre by 0.1 eV, or by 0.3 for an early metal's d and 0.7 for a metal's p."}, "notes": ["Our DFT code projects the states on free atoms' orbitals, made orthogonal by Löwdin's method, and our own script averages over energy, so counts and shares are approximate.", "A shell's centre is the mean energy of the middle 80% of its filled states, over all its element's atoms, and its marks are the means around their 10% and 90% points. Its count includes its share of the bonds, so a formally empty shell has one too.", "Energies are from the Fermi level, and states are counted down to −17 eV. A shell may have gaps between its marks, so its centre is a mean and needn't be a level. Weight in a distant band can pull a mark far out, and the centre too.", "Densities of states are of both spins, and are converged to about 5%, except beside narrow peaks and in dips. Those at the Fermi level are averaged over about 0.1 eV, so beside a steep edge they take in its tail.", "The rest of the states lies in shells that aren't named, such as most elements' outer s, or in no orbital, as between the atoms. Most metals' empty p shells aren't projected on, so their neighbours' counts and shares take in part of that weight."], "structure": {"cell": {"a": 3.215, "c": 6.574}, "sites": [["Zr", "1a", 0, 0, 0], ["Mo", "1b", 0, 0, 0.5], ["Mo", "2h", 0.5, 0.5, 0.2676]], "relaxed_in": "r²SCAN", "starting_structure": "a calculated one from the Alexandria database"}, "values": {"filled_shells": {"Zr 4d": {"electrons_per_atom": 3.1, "centre_eV": -1.83, "lower_mark_eV": -3.7, "upper_mark_eV": -0.5}, "Mo 4d": {"electrons_per_atom": 5.2, "centre_eV": -2.23, "lower_mark_eV": -3.9, "upper_mark_eV": -0.6}}, "states_at_the_fermi_level_per_eV_per_atom": 0.72, "mean_states_per_eV_per_atom_in_ranges_from_the_fermi_level": {"−1.5 to 0 eV": 1.21, "−0.3 to 0 eV": 0.8, "0 to 0.3 eV": 0.64, "0 to 1.5 eV": 0.58}, "shares_at_the_fermi_level_percent": {"Mo 4d": 67, "Zr 4d": 16, "the rest": 16}, "states_at_the_fermi_level_per_eV_per_atom_of_its_element": {"Zr 4d": 0.47, "Mo 4d": 0.64}}, "ground_state": {"method": "r²SCAN", "program": "our DFT code", "energy_above_hull_meV_per_atom": 103, "magnetic_order": "none"}, "notes_on_the_results": {"notes": ["Within 1.5 eV of the Fermi level the density of states, per eV and atom and averaged over about 0.1 eV, is highest (1.63) at −0.90 eV. Within 1.5 eV of the Fermi level it is lowest (0.37) at +0.85 eV."]}, "run_times": {"this_property": ["Our DFT code, r²SCAN single point with density of states (4 atoms, 726 k-points, 4,000-point k-mesh for the density of states): 20 s on 4 vCPUs (AMD EPYC)."]}}